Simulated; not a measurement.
{"formula": "ZnO", "space_group": "P6_3mc", "property": "point defect", "of": {"defect": "C on O's site"}, "method": {"name": "r²SCAN supercell at one k-point, searched from several starting structures in PBEsol, corrected for its size, and set against HSE06's band edges, with the energies of the states that are stable or nearly so from a larger supercell of 140 atoms", "program": "VASP 6.6.1, with our DFT code for the band edges and the permittivity, and pydefect 0.10.1 for the correction", "known_error": "Twenty-four acceptors' levels were 0.26 eV from measured ones on average, and mostly too deep; formation energies were 0.5 eV off for Schottky and Frenkel pairs, nearly all in halides, and a like calculation of neutral oxygen vacancies was 0.8 eV off; those tests had no larger supercell, with which 21 acceptors' error fell from 0.22 to 0.16 eV."}, "notes": ["Charges from +4 to −2 were calculated, in a supercell of 72 atoms whose images lie 9.7 Å apart. There, at one mean-value k-point, away from Γ, VASP relaxed 31 defect structures with PBEsol, and then, with r²SCAN, the best at each charge that the defect held. A relaxation stops, often at its first step in the second functional, once it is predicted to gain under 4 meV more in the first or 8 meV in the second, and that gain is counted. One that runs out of steps may have up to 50 meV left. The size correction (after Kumagai and Oba) uses a static permittivity of 8.8 to 9.7 by axis.", "O₂ is taken as no richer than at 1000 K and 1 bar, and all else is at 0 K.", "The remaining notes are on the crystal's structure and ground state.", "The gap of an oxide of Zn, Cd, In or tetravalent Sn in r²SCAN is often half the real one."], "caution": "Some of these results are doubtful; see the notes after them.", "values": {"host_band_gap_eV": 2.53, "stable_charges": null, "transition_levels": [{"charges": "+4/+3", "above_valence_band_eV": 0.43, "below_conduction_band_eV": 2.09}, {"charges": "+3/+2", "above_valence_band_eV": null, "below_conduction_band_eV": null}, {"charges": "+2/+1", "above_valence_band_eV": null, "below_conduction_band_eV": null}, {"charges": "+1/0", "above_valence_band_eV": 1.35, "below_conduction_band_eV": 1.18}, {"charges": "0/-1", "above_valence_band_eV": 2.21, "below_conduction_band_eV": 0.32}], "formation_energy_with_fermi_level_at_valence_band_top_eV": {"+4": 0.21, "+3": 0.65, "+2": null, "+1": 2.91, "0": 4.27, "-1": 6.47, "-2": 9.67}, "formation_energy_with_fermi_level_in_mid_gap_eV": null, "growth_for_these_energies": {"favours_the_defect": "most", "chemical_potentials_from_elements_at_0_K_eV": {"C": 0.0, "O": -3.27}, "in_equilibrium_with": ["elemental C", "elemental Zn"]}, "unpaired_electrons": {"+4": 0, "+3": 1, "+2": 0, "+1": 3, "0": 2, "-1": 1}, "capture_of_a_carrier": {"charge_before": 0, "captures": "hole", "zero_phonon_line_eV": 1.35, "relaxation_energy_eV": 0.5, "mean_phonon_energy_meV": 42, "huang_rhys_factor": 11.9, "classical_barrier_to_nonradiative_capture_eV": 0.37, "emission_peak_if_radiative_eV": 0.85, "emission_width_at_300_K_eV": 0.42}}, "structure": {"cell": {"a": 3.235, "c": 5.212}, "sites": [["Zn", "2b", "1/3", "2/3", 0], ["O", "2b", "1/3", "2/3", 0.3795]], "relaxed_in": "r²SCAN", "starting_structure": "a measured one from the Crystallography Open Database"}, "ground_state": {"method": "r²SCAN", "program": "our DFT code", "energy_above_hull_meV_per_atom": 0, "magnetic_order": "none"}, "notes_on_the_results": {"notes": ["Aligned by the mean electrostatic potential, HSE06's valence-band top lies 0.92 eV below r²SCAN's, and its conduction-band bottom 0.38 eV above r²SCAN's, whose gap is 1.23 eV with the supercell's settings. Unless it is said below, a deep level stays put while those edges move, so its depth changes by that edge's shift.", "With r²SCAN, VASP also relaxed the states that are stable or nearly so in a larger supercell, of 140 atoms whose images lie 12.4 Å apart, and corrected them likewise. That changed their energies by +0.11 eV at +4, +0.07 eV at +3, +0.12 eV at +2, +0.01 eV at +1, +0.03 eV at 0 and 0.00 eV at −1. The results include those changes, while the structures, the relaxation that follows a capture and any other state's energy are the first cell's. Counting from the valence-band top, the first cell alone gave (+4/+3) at 0.48 eV; (+3/+1) at 1.16 eV; (+1/0) at 1.33 eV; (0/−1) at 2.24 eV. Not all of that is settled.", "At a charge of −1, with one unpaired electron and 43% of the atoms' spin on one C, it has 4 Zn at 1.94 to 1.97 Å, where O had 4 Zn at 1.97 Å. At a charge of 0, with two unpaired electrons and 44% of the atoms' spin on one C, it has 4 Zn at 1.97 to 2.02 Å, where O had 4 Zn at 1.97 Å. At a charge of +1, with three unpaired electrons and 44% of the atoms' spin on one C, it has 4 Zn at 2.06 Å, where O had 4 Zn at 1.97 Å. At a charge of +3, with one unpaired electron and 69% of the atoms' spin on one C, one O and one Zn, it has 1 O at 1.22 Å and 2 Zn at 2.01 to 2.16 Å, where O had 4 Zn at 1.97 Å, and lies 1.3 Å off the site, and one Zn atom has moved 1.0 Å off its site. At a charge of +4, it has 1 O at 1.16 Å, where O had 4 Zn at 1.97 Å, and lies 1.3 Å off the site, and one Zn atom has moved 1.2 Å off its site.", "At a charge of 0 the defect can capture a hole from the valence-band top, which frees 1.35 eV. The atoms then move, by 2.5 amu^½ Å in mass-weighted distance, and give 0.50 eV to phonons, so the emission peaks at 0.85 eV. Of that relaxation, 0.20 eV is the correction for the cell's size, mostly for the ions' polarisation beyond it. The motion and its forces are only those within the cell. By the forces that set off that motion, the phonons' mean energy is 42 meV, and so the Huang–Rhys factor is 12. That makes the band 0.34 eV wide at half its height in the cold, and 0.42 eV at 300 K. The two states' parabolas cross 0.37 eV up, which is the classical barrier to capture without light. Any error in HSE06's gap passes into these energies. Stiff modes rule the phonons' mean energy, so the Huang–Rhys factor is a lower bound. In our tests in GaN, this method's emission peaks were 0.15 to 0.9 eV too low.", "The closed shell at a charge of +2 came out unstable beside a stable open one, from whose structure it wasn't started. So a lower form or spin of it may have been missed, and its energy and levels aren't settled. That charge may be the lowest in mid-gap, so the energy there isn't settled.", "These numbers aren't settled, and are only for information. The charges that came out stable are +4, +3, +1, 0 and −1. With the Fermi level at the valence-band top, the formation energy came out at 2.02 eV at a charge of +2. Counted from the valence-band top, the runs put the level (+3/+1) at 1.13 eV. In mid-gap the formation energy came out at 4.18 eV.", "At a charge of −2, where it isn't stable, the last carriers may be the band's own, which only so small a cell holds near the defect. The size correction reaches 2.9 eV in the first supercell, so the energy at a charge of +4 and +3 is less sure. The level (+4/+3) lies inside r²SCAN's own valence band, and would leave the gap if it moved with that edge to HSE06's. The level (0/−1) lies inside r²SCAN's own conduction band, and would leave the gap if it moved with that edge to HSE06's. Its structure at a charge of +2 isn't described here, and may differ by bonds that are broken or made. No charge more positive than +4 was calculated, though it may reach one, so a level may be missing, and the formation energy too high. Each charge's spin was chosen in PBEsol, at a k-point that splits degenerate levels, so a higher one may be the true one. Only the nearest neighbours are listed, so longer bonds may be left out. HSE06 often makes so wide a gap too narrow, by a few tenths of an eV or, in the widest, by over 2 eV, so levels may lie further from one edge or both than is given, and one just inside the true gap may be missed. The edges' error also passes into the formation energies of charged states, and of those with a shallow or localised carrier."]}, "run_times": {"this_property": ["Our DFT code, r²SCAN single point (4 atoms, 245 k-points): 4 s on 4 vCPUs (Intel Xeon Platinum 8488C).", "Our DFT code, HSE06 single point with band energies (4 atoms, 405 k-points, bands at 1 k-point): 16 s on 16 vCPUs (AMD EPYC).", "Our DFT code, r²SCAN single point with band energies (4 atoms, 486 k-points, bands at 4 k-points): 6 s on 4 vCPUs (Intel Xeon Platinum 8488C).", "Our DFT code, r²SCAN DFPT Γ-point phonons, permittivity and Born charges with their ground state (4 atoms, 600 k-points, 600-point k-mesh for the density and further k-points of its own for the field's response): 44 s on 4 vCPUs (Intel Xeon).", "pydefect, finite-size charge corrections, 37 runs: 2 to 3 s each on 4 vCPUs, summing to 76 s.", "Its runs, timed or not, include those on the perfect crystal, and any on an element, but not those behind its hull of competing phases."]}}